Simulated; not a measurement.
{"material": "amorphous La₀.₇B₀.₃O₁.₅ on GaN", "family": "amorphous insulators on GaN and silicon carbide", "design": {"channel": "GaN", "host": "La", "guest": "B", "share": 0.3, "nitrogen": 0}, "what": "one periodic stack of amorphous La₀.₇B₀.₃O₁.₅ and GaN(0001), with two interfaces", "formula": "Ga120La28B12H18N120O69", "method": "Quenched from the melt with the learned potential PET-MAD, and partly relaxed in r²SCAN with the channel's inner planes held. The barriers use this stack's line-up, HSE06 edges for the channel, and dielectric-dependent PBE0 edges for the vibrating glass. The channel is two mirrored halves, whose backs are capped with hydrogen and face each other across a gap.", "check_against_measurements": {"summary": "Barriers for holes were compared with 18 photoemission values from three groups, mostly of simple oxides on GaN. A change of insulator within one group's values was 0.63 eV off, against 1.03 eV for predicting no change, but among the metal oxides alone it was hardly better than predicting no change. Barriers for electrons failed the same check (1.6 eV off, no better than no change), and oxynitrides, the interface's own dipole and the other properties are unchecked.", "properties": {"barrier for holes": {"bar": "missed, with an error in a change of 0.63 eV, where 0.5 was allowed and predicting no change gives 1.03", "least_change_taken_as_resolved": "0.65 eV"}}, "failed": {"barrier for electrons": "an error in a change of 1.63 eV, against a bar of 0.50 and 1.60 for predicting no change"}}, "known_limit": "Against 12 measured cases on GaN and SiC, ten of this method's conduction edges were within about 0.8 eV, as often high as low. MgO's was about 3 eV too low, and that of an oxide of Al and Ti 1.5 eV too high. So a change in the barrier for electrons between insulators was no better than predicting none.", "caveats": ["By our own rule, a cell is partly crystallised if its cations' strongest Bragg peak is over half a perfect crystal's. Glassy ones have 0.15 to 0.4 of it, and some lie between.", "The hybrid's gaps of these glasses can miss those of real films by about 2 eV either way. Silica's is 9.9 eV against a measured 8.9 (Afanas'ev and Stesmans, 2000), and MgO's barriers on GaN are 2.3 eV for holes and 0.1 for electrons, against a measured 1.2 and 2.8 (Supardan and colleagues, 2019)."], "against_photoemission": "This very pair wasn't compared. In the check's La₂O₃ on GaN, the barrier for holes is 0.97 eV below one group's measured value. This design may miss by another amount.", "quench_ps": 13.8, "partly_crystallised": false, "strongest_bragg_peak_of_the_cations": 0.207, "barriers_ev": {"electrons": 1.551, "holes": 1.296}, "r2scan_gap_at_one_k_point_ev": 2.156, "largest_force_left_ev_angstrom": 0.112, "structure_from_learned_potential": {"lattice_angstrom": [[9.567, 5.524, 0.0], [-9.567, 5.524, 0.0], [0.0, 0.0, 45.827]], "sites_fractional": [["Ga", 0.9907, 0.4902, 0.6126], ["Ga", 0.1638, 0.8249, 0.6127], ["Ga", 0.0042, 0.994, 0.6136], ["Ga", 0.1709, 0.335, 0.6091], ["Ga", 0.3328, 0.6641, 0.6102], ["Ga", 0.3368, 0.1655, 0.6127], ["Ga", 0.5017, 0.4995, 0.6113], ["Ga", 0.6705, 0.8331, 0.6124], ["Ga", 0.4999, 0.0043, 0.6139], ["Ga", 0.665, 0.3319, 0.6109], ["Ga", 0.832, 0.6614, 0.6116], ["Ga", 0.8337, 0.1584, 0.6101], ["N", 0.162, 0.6574, 0.5984], ["N", 0.3304, 0.9949, 0.5986], ["N", 0.1687, 0.1644, 0.5993], ["N", 0.3358, 0.5005, 0.5958], ["N", 0.5018, 0.8359, 0.6003], ["N", 0.4989, 0.3327, 0.5975], ["N", 0.6665, 0.6666, 0.5982], ["N", 0.8388, 0.9954, 0.5977], ["N", 0.6691, 0.1646, 0.5981], ["N", 0.8303, 0.4956, 0.5972], ["N", 0.0004, 0.8286, 0.5983], ["N", 0.9994, 0.3278, 0.5982], ["Ga", 0.1656, 0.6655, 0.5557], ["Ga", 0.3328, 0.9991, 0.556], ["Ga", 0.1669, 0.1655, 0.5559], ["Ga", 0.3341, 0.5003, 0.5543], ["Ga", 0.5008, 0.8345, 0.5562], ["Ga", 0.4995, 0.3333, 0.5553], ["Ga", 0.6667, 0.6667, 0.5556], ["Ga", 0.8345, 0.9991, 0.5553], ["Ga", 0.6666, 0.1662, 0.5555], ["Ga", 0.833, 0.4996, 0.5552], ["Ga", 0.0003, 0.8329, 0.5558], ["Ga", 0.9998, 0.3331, 0.5553], ["N", 0.0, 0.5, 0.5416], ["N", 0.1667, 0.8333, 0.5416], ["N", 0.0, 0.0, 0.5416], ["N", 0.1667, 0.3333, 0.5416], ["N", 0.3333, 0.6667, 0.5416], ["N", 0.3333, 0.1667, 0.5416], ["N", 0.5, 0.5, 0.5416], ["N", 0.6667, 0.8333, 0.5416], ["N", 0.5, 0.0, 0.5416], ["N", 0.6667, 0.3333, 0.5416], ["N", 0.8333, 0.6667, 0.5416], ["N", 0.8333, 0.1667, 0.5416], ["Ga", 0.0, 0.5, 0.4989], ["Ga", 0.1667, 0.8333, 0.4989], ["Ga", 0.0, 0.0, 0.4989], ["Ga", 0.1667, 0.3333, 0.4989], ["Ga", 0.3333, 0.6667, 0.4989], ["Ga", 0.3333, 0.1667, 0.4989], ["Ga", 0.5, 0.5, 0.4989], ["Ga", 0.6667, 0.8333, 0.4989], ["Ga", 0.5, 0.0, 0.4989], ["Ga", 0.6667, 0.3333, 0.4989], ["Ga", 0.8333, 0.6667, 0.4989], ["Ga", 0.8333, 0.1667, 0.4989], ["N", 0.1667, 0.6667, 0.4849], ["N", 0.3333, 1.0, 0.4849], ["N", 0.1667, 0.1667, 0.4849], ["N", 0.3333, 0.5, 0.4849], ["N", 0.5, 0.8333, 0.4849], ["N", 0.5, 0.3333, 0.4849], ["N", 0.6667, 0.6667, 0.4849], ["N", 0.8333, 1.0, 0.4849], ["N", 0.6667, 0.1667, 0.4849], ["N", 0.8333, 0.5, 0.4849], ["N", 0.0, 0.8333, 0.4849], ["N", 1.0, 0.3333, 0.4849], ["Ga", 0.1667, 0.6667, 0.4422], ["Ga", 0.3333, 1.0, 0.4422], ["Ga", 0.1667, 0.1667, 0.4422], ["Ga", 0.3333, 0.5, 0.4422], ["Ga", 0.5, 0.8333, 0.4422], ["Ga", 0.5, 0.3333, 0.4422], ["Ga", 0.6667, 0.6667, 0.4422], ["Ga", 0.8333, 1.0, 0.4422], ["Ga", 0.6667, 0.1667, 0.4422], ["Ga", 0.8333, 0.5, 0.4422], ["Ga", 0.0, 0.8333, 0.4422], ["Ga", 1.0, 0.3333, 0.4422], ["N", 0.0, 0.5, 0.4283], ["N", 0.1667, 0.8333, 0.4283], ["N", 0.0, 0.0, 0.4283], ["N", 0.1667, 0.3333, 0.4283], ["N", 0.3333, 0.6667, 0.4283], ["N", 0.3333, 0.1667, 0.4283], ["N", 0.5, 0.5, 0.4283], ["N", 0.6667, 0.8333, 0.4283], ["N", 0.5, 0.0, 0.4283], ["N", 0.6667, 0.3333, 0.4283], ["N", 0.8333, 0.6667, 0.4283], ["N", 0.8333, 0.1667, 0.4283], ["Ga", 0.0, 0.5, 0.3856], ["Ga", 0.1667, 0.8333, 0.3856], ["Ga", 0.0, 0.0, 0.3856], ["Ga", 0.1667, 0.3333, 0.3856], ["Ga", 0.3333, 0.6667, 0.3856], ["Ga", 0.3333, 0.1667, 0.3856], ["Ga", 0.5, 0.5, 0.3856], ["Ga", 0.6667, 0.8333, 0.3856], ["Ga", 0.5, 0.0, 0.3856], ["Ga", 0.6667, 0.3333, 0.3856], ["Ga", 0.8333, 0.6667, 0.3856], ["Ga", 0.8333, 0.1667, 0.3856], ["N", 0.1667, 0.6667, 0.3716], ["N", 0.3333, 1.0, 0.3716], ["N", 0.1667, 0.1667, 0.3716], ["N", 0.3333, 0.5, 0.3716], ["N", 0.5, 0.8333, 0.3716], ["N", 0.5, 0.3333, 0.3716], ["N", 0.6667, 0.6667, 0.3716], ["N", 0.8333, 1.0, 0.3716], ["N", 0.6667, 0.1667, 0.3716], ["N", 0.8333, 0.5, 0.3716], ["N", 0.0, 0.8333, 0.3716], ["N", 1.0, 0.3333, 0.3716], ["H", 0.3333, 1.0, 0.3493], ["H", 0.1667, 0.1667, 0.3493], ["H", 0.3333, 0.5, 0.3493], ["H", 0.5, 0.8333, 0.3493], ["H", 0.6667, 0.6667, 0.3493], ["H", 0.6667, 0.1667, 0.3493], ["H", 0.8333, 0.5, 0.3493], ["H", 0.0, 0.8333, 0.3493], ["H", 1.0, 0.3333, 0.3493], ["Ga", 0.0027, 0.499, 0.9999], ["Ga", 0.1677, 0.8315, 0.9983], ["Ga", 0.9899, 0.9871, 0.998], ["Ga", 0.1694, 0.3338, 0.999], ["Ga", 0.3423, 0.676, 0.0006], ["Ga", 0.3311, 0.1632, 0.9973], ["Ga", 0.5051, 0.502, 0.9986], ["Ga", 0.6651, 0.8354, 0.0046], ["Ga", 0.5036, 0.0, 0.0013], ["Ga", 0.6663, 0.3376, 0.001], ["Ga", 0.8329, 0.6641, 0.0025], ["Ga", 0.8413, 0.1662, 0.9993], ["N", 0.1701, 0.667, 0.0134], ["N", 0.3342, 0.9997, 0.0129], ["N", 0.1618, 0.1605, 0.0115], ["N", 0.3383, 0.5032, 0.0122], ["N", 0.5001, 0.8364, 0.0171], ["N", 0.4959, 0.3315, 0.0134], ["N", 0.6669, 0.6666, 0.0149], ["N", 0.8351, 1.0, 0.015], ["N", 0.6718, 0.1709, 0.0124], ["N", 0.8359, 0.4987, 0.0148], ["N", 0.0014, 0.8301, 0.0138], ["N", 0.0048, 0.3344, 0.0141], ["Ga", 0.1671, 0.667, 0.0562], ["Ga", 0.3331, 0.0001, 0.056], ["Ga", 0.1659, 0.1655, 0.0553], ["Ga", 0.3342, 0.5005, 0.0559], ["Ga", 0.4993, 0.8335, 0.0584], ["Ga", 0.4987, 0.3327, 0.0562], ["Ga", 0.6661, 0.6658, 0.0573], ["Ga", 0.8348, 0.001, 0.0571], ["Ga", 0.6679, 0.1674, 0.0561], ["Ga", 0.8341, 0.4996, 0.0571], ["Ga", 0.0009, 0.8337, 0.0565], ["Ga", 0.0009, 0.3336, 0.0565], ["N", 0.0, 0.5, 0.0706], ["N", 0.1667, 0.8333, 0.0706], ["N", 0.0, 0.0, 0.0706], ["N", 0.1667, 0.3333, 0.0706], ["N", 0.3333, 0.6667, 0.0706], ["N", 0.3333, 0.1667, 0.0706], ["N", 0.5, 0.5, 0.0706], ["N", 0.6667, 0.8333, 0.0706], ["N", 0.5, 0.0, 0.0706], ["N", 0.6667, 0.3333, 0.0706], ["N", 0.8333, 0.6667, 0.0706], ["N", 0.8333, 0.1667, 0.0706], ["Ga", 0.0, 0.5, 0.1133], ["Ga", 0.1667, 0.8333, 0.1133], ["Ga", 0.0, 0.0, 0.1133], ["Ga", 0.1667, 0.3333, 0.1133], ["Ga", 0.3333, 0.6667, 0.1133], ["Ga", 0.3333, 0.1667, 0.1133], ["Ga", 0.5, 0.5, 0.1133], ["Ga", 0.6667, 0.8333, 0.1133], ["Ga", 0.5, 0.0, 0.1133], ["Ga", 0.6667, 0.3333, 0.1133], ["Ga", 0.8333, 0.6667, 0.1133], ["Ga", 0.8333, 0.1667, 0.1133], ["N", 0.1667, 0.6667, 0.1273], ["N", 0.3333, 1.0, 0.1273], ["N", 0.1667, 0.1667, 0.1273], ["N", 0.3333, 0.5, 0.1273], ["N", 0.5, 0.8333, 0.1273], ["N", 0.5, 0.3333, 0.1273], ["N", 0.6667, 0.6667, 0.1273], ["N", 0.8333, 1.0, 0.1273], ["N", 0.6667, 0.1667, 0.1273], ["N", 0.8333, 0.5, 0.1273], ["N", 0.0, 0.8333, 0.1273], ["N", 1.0, 0.3333, 0.1273], ["Ga", 0.1667, 0.6667, 0.17], ["Ga", 0.3333, 1.0, 0.17], ["Ga", 0.1667, 0.1667, 0.17], ["Ga", 0.3333, 0.5, 0.17], ["Ga", 0.5, 0.8333, 0.17], ["Ga", 0.5, 0.3333, 0.17], ["Ga", 0.6667, 0.6667, 0.17], ["Ga", 0.8333, 1.0, 0.17], ["Ga", 0.6667, 0.1667, 0.17], ["Ga", 0.8333, 0.5, 0.17], ["Ga", 0.0, 0.8333, 0.17], ["Ga", 1.0, 0.3333, 0.17], ["N", 0.0, 0.5, 0.184], ["N", 0.1667, 0.8333, 0.184], ["N", 0.0, 0.0, 0.184], ["N", 0.1667, 0.3333, 0.184], ["N", 0.3333, 0.6667, 0.184], ["N", 0.3333, 0.1667, 0.184], ["N", 0.5, 0.5, 0.184], ["N", 0.6667, 0.8333, 0.184], ["N", 0.5, 0.0, 0.184], ["N", 0.6667, 0.3333, 0.184], ["N", 0.8333, 0.6667, 0.184], ["N", 0.8333, 0.1667, 0.184], ["Ga", 0.0, 0.5, 0.2267], ["Ga", 0.1667, 0.8333, 0.2267], ["Ga", 0.0, 0.0, 0.2267], ["Ga", 0.1667, 0.3333, 0.2267], ["Ga", 0.3333, 0.6667, 0.2267], ["Ga", 0.3333, 0.1667, 0.2267], ["Ga", 0.5, 0.5, 0.2267], ["Ga", 0.6667, 0.8333, 0.2267], ["Ga", 0.5, 0.0, 0.2267], ["Ga", 0.6667, 0.3333, 0.2267], ["Ga", 0.8333, 0.6667, 0.2267], ["Ga", 0.8333, 0.1667, 0.2267], ["N", 0.1667, 0.6667, 0.2407], ["N", 0.3333, 1.0, 0.2407], ["N", 0.1667, 0.1667, 0.2407], ["N", 0.3333, 0.5, 0.2407], ["N", 0.5, 0.8333, 0.2407], ["N", 0.5, 0.3333, 0.2407], ["N", 0.6667, 0.6667, 0.2407], ["N", 0.8333, 1.0, 0.2407], ["N", 0.6667, 0.1667, 0.2407], ["N", 0.8333, 0.5, 0.2407], ["N", 0.0, 0.8333, 0.2407], ["N", 1.0, 0.3333, 0.2407], ["H", 0.3333, 1.0, 0.2629], ["H", 0.1667, 0.1667, 0.2629], ["H", 0.3333, 0.5, 0.2629], ["H", 0.5, 0.8333, 0.2629], ["H", 0.6667, 0.6667, 0.2629], ["H", 0.6667, 0.1667, 0.2629], ["H", 0.8333, 0.5, 0.2629], ["H", 0.0, 0.8333, 0.2629], ["H", 1.0, 0.3333, 0.2629], ["La", 0.1358, 0.6007, 0.6819], ["La", 0.7596, 0.807, 0.8035], ["O", 0.8717, 0.1709, 0.9598], ["O", 0.3971, 0.84, 0.8659], ["O", 0.8426, 0.4771, 0.8386], ["O", 0.3665, 0.4773, 0.7871], ["La", 0.7839, 0.0101, 0.7445], ["O", 0.8812, 0.0255, 0.8349], ["O", 0.6471, 0.7435, 0.8767], ["O", 0.2253, 0.3714, 0.8441], ["B", 0.521, 0.85, 0.9518], ["O", 0.6294, 0.3055, 0.6505], ["O", 0.7298, 0.1862, 0.7334], ["La", 0.5276, 0.1775, 0.7458], ["O", 0.199, 0.6132, 0.861], ["La", 0.0545, 0.1383, 0.9316], ["O", 0.0238, 0.9917, 0.6541], ["O", 0.924, 0.792, 0.8928], ["O", 0.9173, 0.7694, 0.8289], ["La", 0.7881, 0.3379, 0.7998], ["La", 0.7768, 0.2715, 0.6828], ["O", 0.2142, 0.7502, 0.9021], ["La", 0.2852, 0.9594, 0.6863], ["La", 0.1253, 0.3116, 0.7889], ["B", 0.2812, 0.2189, 0.7293], ["O", 0.5042, 0.0495, 0.6532], ["O", 0.1951, 0.0828, 0.719], ["B", 0.7475, 0.5271, 0.7443], ["O", 0.9187, 0.9164, 0.7639], ["O", 0.5165, 0.9768, 0.9613], ["O", 0.3175, 0.7911, 0.707], ["O", 0.4199, 0.3876, 0.8689], ["O", 0.3231, 0.6192, 0.6508], ["La", 0.7774, 0.2648, 0.9314], ["O", 0.0955, 0.7309, 0.7649], ["O", 0.6041, 0.579, 0.822], ["O", 0.0246, 0.4225, 0.8104], ["O", 0.0071, 0.4996, 0.9596], ["B", 0.8265, 0.0995, 0.8217], ["O", 0.3077, 0.3319, 0.7127], ["O", 0.5729, 0.7651, 0.752], ["O", 0.9654, 0.4519, 0.9036], ["O", 0.3801, 0.7178, 0.9598], ["La", 0.3503, 0.9752, 0.9271], ["B", 0.7866, 0.9932, 0.6651], ["O", 0.3829, 0.967, 0.7666], ["La", 0.9979, 0.3503, 0.8648], ["O", 0.7686, 0.1642, 0.8381], ["B", 0.0045, 0.6697, 0.7423], ["La", 0.1503, 0.9811, 0.7747], ["O", 0.9445, 0.9411, 0.9583], ["O", 0.8831, 0.1436, 0.897], ["O", 0.8793, 0.5443, 0.7502], ["La", 0.2021, 0.5319, 0.933], ["La", 0.418, 0.6394, 0.8348], ["O", 0.2124, 0.0877, 0.8977], ["La", 0.4411, 0.9693, 0.8188], ["B", 0.34, 0.5022, 0.6518], ["O", 0.5924, 0.8655, 0.8229], ["La", 0.9857, 0.6699, 0.9275], ["O", 0.1886, 0.149, 0.8089], ["B", 0.5041, 0.185, 0.6615], ["B", 0.6797, 0.5064, 0.9508], ["O", 0.5425, 0.2074, 0.8026], ["La", 0.4421, 0.3096, 0.9191], ["La", 0.7457, 0.6006, 0.8643], ["O", 0.368, 0.1679, 0.6527], ["O", 0.5466, 0.8578, 0.9207], ["La", 0.8635, 0.7766, 0.6858], ["O", 0.7111, 0.8655, 0.6526], ["O", 0.7219, 0.5999, 0.724], ["O", 0.0335, 0.2285, 0.7398], ["O", 0.1613, 0.794, 0.6524], ["O", 0.1607, 0.823, 0.9581], ["O", 0.6336, 0.8378, 0.9655], ["La", 0.7232, 0.7679, 0.9293], ["O", 0.6692, 0.3746, 0.9602], ["O", 0.5496, 0.5114, 0.9578], ["La", 0.4841, 0.5234, 0.7432], ["O", 0.8387, 0.1257, 0.792], ["O", 0.3401, 0.2344, 0.7564], ["O", 0.2099, 0.9134, 0.8252], ["O", 0.95, 0.4489, 0.6516], ["La", 0.3354, 0.7393, 0.7546], ["La", 0.6637, 0.9563, 0.8756], ["O", 0.2217, 0.3708, 0.896], ["O", 0.3297, 0.1534, 0.9569], ["O", 0.2137, 0.3725, 0.6501], ["O", 0.8303, 0.1225, 0.6516], ["O", 0.6399, 0.4292, 0.7611], ["O", 0.8025, 0.634, 0.9621], ["O", 0.4663, 0.5126, 0.6507], ["O", 0.6952, 0.5206, 0.9181], ["O", 0.0245, 0.7166, 0.7143], ["O", 0.1878, 0.3472, 0.9583], ["B", 0.2703, 0.7368, 0.8766], ["O", 0.0197, 0.3577, 0.7007], ["La", 0.0754, 0.9788, 0.857], ["La", 0.0747, 0.6652, 0.8201], ["La", 0.0961, 0.1856, 0.6835], ["O", 0.3069, 0.7253, 0.805], ["O", 0.5148, 0.1857, 0.6941], ["O", 0.8318, 0.0025, 0.6937], ["La", 0.4299, 0.3336, 0.8154], ["B", 0.0706, 0.3589, 0.7284], ["B", 0.2875, 0.3721, 0.8704], ["O", 0.1618, 0.4816, 0.7418], ["O", 0.8181, 0.6462, 0.6508], ["O", 0.548, 0.1788, 0.9077]]}, "structure_after_r2scan": {"lattice_angstrom": [[9.567, 5.524, 0.0], [-9.567, 5.524, 0.0], [0.0, 0.0, 45.827]], "sites_fractional": [["Ga", 0.9888, 0.4906, 0.6127], ["Ga", 0.1625, 0.8264, 0.6124], ["Ga", 0.0027, 0.995, 0.6143], ["Ga", 0.1692, 0.3352, 0.609], ["Ga", 0.3312, 0.6651, 0.6109], ["Ga", 0.3352, 0.1674, 0.612], ["Ga", 0.5003, 0.5003, 0.6116], ["Ga", 0.6685, 0.8343, 0.6125], ["Ga", 0.4985, 0.0067, 0.6143], ["Ga", 0.6641, 0.3341, 0.611], ["Ga", 0.8311, 0.6628, 0.612], ["Ga", 0.832, 0.1599, 0.6101], ["N", 0.161, 0.6583, 0.5985], ["N", 0.3295, 0.9965, 0.5984], ["N", 0.1664, 0.1647, 0.599], ["N", 0.3345, 0.5017, 0.596], ["N", 0.4999, 0.8372, 0.6006], ["N", 0.4983, 0.3346, 0.5973], ["N", 0.6651, 0.6677, 0.5984], ["N", 0.8372, 0.9964, 0.5979], ["N", 0.6678, 0.1664, 0.5982], ["N", 0.8293, 0.4974, 0.5972], ["N", 0.9988, 0.8303, 0.5984], ["N", 0.9981, 0.3284, 0.5981], ["Ga", 0.1655, 0.6655, 0.5558], ["Ga", 0.3329, 0.9993, 0.556], ["Ga", 0.1664, 0.1654, 0.5559], ["Ga", 0.3341, 0.5006, 0.5545], ["Ga", 0.5004, 0.8347, 0.5564], ["Ga", 0.4996, 0.3338, 0.5552], ["Ga", 0.6666, 0.6668, 0.5558], ["Ga", 0.8346, 0.9992, 0.5555], ["Ga", 0.6663, 0.1665, 0.5556], ["Ga", 0.8328, 0.4999, 0.5553], ["Ga", 0.9999, 0.8332, 0.556], ["Ga", 0.9996, 0.3332, 0.5553], ["N", 0.0, 0.5, 0.5416], ["N", 0.1667, 0.8333, 0.5416], ["N", 0.0, 0.0, 0.5416], ["N", 0.1667, 0.3333, 0.5416], ["N", 0.3333, 0.6667, 0.5416], ["N", 0.3333, 0.1667, 0.5416], ["N", 0.5, 0.5, 0.5416], ["N", 0.6667, 0.8333, 0.5416], ["N", 0.5, 0.0, 0.5416], ["N", 0.6667, 0.3333, 0.5416], ["N", 0.8333, 0.6667, 0.5416], ["N", 0.8333, 0.1667, 0.5416], ["Ga", 0.0, 0.5, 0.4989], ["Ga", 0.1667, 0.8333, 0.4989], ["Ga", 0.0, 0.0, 0.4989], ["Ga", 0.1667, 0.3333, 0.4989], ["Ga", 0.3333, 0.6667, 0.4989], ["Ga", 0.3333, 0.1667, 0.4989], ["Ga", 0.5, 0.5, 0.4989], ["Ga", 0.6667, 0.8333, 0.4989], ["Ga", 0.5, 0.0, 0.4989], ["Ga", 0.6667, 0.3333, 0.4989], ["Ga", 0.8333, 0.6667, 0.4989], ["Ga", 0.8333, 0.1667, 0.4989], ["N", 0.1667, 0.6667, 0.4849], ["N", 0.3333, 1.0, 0.4849], ["N", 0.1667, 0.1667, 0.4849], ["N", 0.3333, 0.5, 0.4849], ["N", 0.5, 0.8333, 0.4849], ["N", 0.5, 0.3333, 0.4849], ["N", 0.6667, 0.6667, 0.4849], ["N", 0.8333, 1.0, 0.4849], ["N", 0.6667, 0.1667, 0.4849], ["N", 0.8333, 0.5, 0.4849], ["N", 0.0, 0.8333, 0.4849], ["N", 1.0, 0.3333, 0.4849], ["Ga", 0.1667, 0.6667, 0.4422], ["Ga", 0.3333, 1.0, 0.4422], ["Ga", 0.1667, 0.1667, 0.4422], ["Ga", 0.3333, 0.5, 0.4422], ["Ga", 0.5, 0.8333, 0.4422], ["Ga", 0.5, 0.3333, 0.4422], ["Ga", 0.6667, 0.6667, 0.4422], ["Ga", 0.8333, 1.0, 0.4422], ["Ga", 0.6667, 0.1667, 0.4422], ["Ga", 0.8333, 0.5, 0.4422], ["Ga", 0.0, 0.8333, 0.4422], ["Ga", 1.0, 0.3333, 0.4422], ["N", 0.0, 0.5, 0.4283], ["N", 0.1667, 0.8333, 0.4283], ["N", 0.0, 0.0, 0.4283], ["N", 0.1667, 0.3333, 0.4283], ["N", 0.3333, 0.6667, 0.4283], ["N", 0.3333, 0.1667, 0.4283], ["N", 0.5, 0.5, 0.4283], ["N", 0.6667, 0.8333, 0.4283], ["N", 0.5, 0.0, 0.4283], ["N", 0.6667, 0.3333, 0.4283], ["N", 0.8333, 0.6667, 0.4283], ["N", 0.8333, 0.1667, 0.4283], ["Ga", 0.0, 0.5, 0.3856], ["Ga", 0.1667, 0.8333, 0.3856], ["Ga", 0.0, 0.0, 0.3856], ["Ga", 0.1667, 0.3333, 0.3856], ["Ga", 0.3333, 0.6667, 0.3856], ["Ga", 0.3333, 0.1667, 0.3856], ["Ga", 0.5, 0.5, 0.3856], ["Ga", 0.6667, 0.8333, 0.3856], ["Ga", 0.5, 0.0, 0.3856], ["Ga", 0.6667, 0.3333, 0.3856], ["Ga", 0.8333, 0.6667, 0.3856], ["Ga", 0.8333, 0.1667, 0.3856], ["N", 0.1667, 0.6667, 0.3716], ["N", 0.3333, 1.0, 0.3716], ["N", 0.1667, 0.1667, 0.3716], ["N", 0.3333, 0.5, 0.3716], ["N", 0.5, 0.8333, 0.3716], ["N", 0.5, 0.3333, 0.3716], ["N", 0.6667, 0.6667, 0.3716], ["N", 0.8333, 1.0, 0.3716], ["N", 0.6667, 0.1667, 0.3716], ["N", 0.8333, 0.5, 0.3716], ["N", 0.0, 0.8333, 0.3716], ["N", 1.0, 0.3333, 0.3716], ["H", 0.3333, 1.0, 0.3493], ["H", 0.1667, 0.1667, 0.3493], ["H", 0.3333, 0.5, 0.3493], ["H", 0.5, 0.8333, 0.3493], ["H", 0.6667, 0.6667, 0.3493], ["H", 0.6667, 0.1667, 0.3493], ["H", 0.8333, 0.5, 0.3493], ["H", 0.0, 0.8333, 0.3493], ["H", 1.0, 0.3333, 0.3493], ["Ga", 0.0023, 0.5011, 0.0003], ["Ga", 0.1673, 0.8335, 0.9987], ["Ga", 0.9907, 0.9905, 0.9978], ["Ga", 0.1693, 0.3357, 0.9992], ["Ga", 0.3421, 0.6782, 0.0011], ["Ga", 0.3321, 0.1656, 0.9975], ["Ga", 0.504, 0.5039, 0.9987], ["Ga", 0.6651, 0.8376, 0.0047], ["Ga", 0.5031, 0.0025, 0.0021], ["Ga", 0.6662, 0.341, 0.0008], ["Ga", 0.8325, 0.6667, 0.0025], ["Ga", 0.8403, 0.1687, 0.9995], ["N", 0.1701, 0.669, 0.0138], ["N", 0.3337, 0.0016, 0.0134], ["N", 0.1625, 0.1626, 0.0117], ["N", 0.3381, 0.5053, 0.0126], ["N", 0.5004, 0.8385, 0.0175], ["N", 0.4963, 0.334, 0.0136], ["N", 0.6664, 0.6686, 0.015], ["N", 0.8352, 0.0023, 0.015], ["N", 0.6716, 0.1741, 0.0127], ["N", 0.8357, 0.5015, 0.0149], ["N", 0.0007, 0.8326, 0.0138], ["N", 0.0047, 0.3362, 0.0144], ["Ga", 0.1671, 0.6673, 0.0563], ["Ga", 0.3328, 0.0003, 0.0561], ["Ga", 0.1659, 0.1656, 0.0552], ["Ga", 0.3341, 0.5006, 0.0559], ["Ga", 0.4993, 0.8336, 0.0585], ["Ga", 0.4987, 0.333, 0.0562], ["Ga", 0.666, 0.666, 0.0572], ["Ga", 0.8349, 0.0013, 0.057], ["Ga", 0.668, 0.1681, 0.0562], ["Ga", 0.8341, 0.4999, 0.0571], ["Ga", 0.0007, 0.834, 0.0564], ["Ga", 0.0009, 0.3338, 0.0565], ["N", 0.0, 0.5, 0.0706], ["N", 0.1667, 0.8333, 0.0706], ["N", 0.0, 0.0, 0.0706], ["N", 0.1667, 0.3333, 0.0706], ["N", 0.3333, 0.6667, 0.0706], ["N", 0.3333, 0.1667, 0.0706], ["N", 0.5, 0.5, 0.0706], ["N", 0.6667, 0.8333, 0.0706], ["N", 0.5, 0.0, 0.0706], ["N", 0.6667, 0.3333, 0.0706], ["N", 0.8333, 0.6667, 0.0706], ["N", 0.8333, 0.1667, 0.0706], ["Ga", 0.0, 0.5, 0.1133], ["Ga", 0.1667, 0.8333, 0.1133], ["Ga", 0.0, 0.0, 0.1133], ["Ga", 0.1667, 0.3333, 0.1133], ["Ga", 0.3333, 0.6667, 0.1133], ["Ga", 0.3333, 0.1667, 0.1133], ["Ga", 0.5, 0.5, 0.1133], ["Ga", 0.6667, 0.8333, 0.1133], ["Ga", 0.5, 0.0, 0.1133], ["Ga", 0.6667, 0.3333, 0.1133], ["Ga", 0.8333, 0.6667, 0.1133], ["Ga", 0.8333, 0.1667, 0.1133], ["N", 0.1667, 0.6667, 0.1273], ["N", 0.3333, 1.0, 0.1273], ["N", 0.1667, 0.1667, 0.1273], ["N", 0.3333, 0.5, 0.1273], ["N", 0.5, 0.8333, 0.1273], ["N", 0.5, 0.3333, 0.1273], ["N", 0.6667, 0.6667, 0.1273], ["N", 0.8333, 1.0, 0.1273], ["N", 0.6667, 0.1667, 0.1273], ["N", 0.8333, 0.5, 0.1273], ["N", 0.0, 0.8333, 0.1273], ["N", 1.0, 0.3333, 0.1273], ["Ga", 0.1667, 0.6667, 0.17], ["Ga", 0.3333, 1.0, 0.17], ["Ga", 0.1667, 0.1667, 0.17], ["Ga", 0.3333, 0.5, 0.17], ["Ga", 0.5, 0.8333, 0.17], ["Ga", 0.5, 0.3333, 0.17], ["Ga", 0.6667, 0.6667, 0.17], ["Ga", 0.8333, 1.0, 0.17], ["Ga", 0.6667, 0.1667, 0.17], ["Ga", 0.8333, 0.5, 0.17], ["Ga", 0.0, 0.8333, 0.17], ["Ga", 1.0, 0.3333, 0.17], ["N", 0.0, 0.5, 0.184], ["N", 0.1667, 0.8333, 0.184], ["N", 0.0, 0.0, 0.184], ["N", 0.1667, 0.3333, 0.184], ["N", 0.3333, 0.6667, 0.184], ["N", 0.3333, 0.1667, 0.184], ["N", 0.5, 0.5, 0.184], ["N", 0.6667, 0.8333, 0.184], ["N", 0.5, 0.0, 0.184], ["N", 0.6667, 0.3333, 0.184], ["N", 0.8333, 0.6667, 0.184], ["N", 0.8333, 0.1667, 0.184], ["Ga", 0.0, 0.5, 0.2267], ["Ga", 0.1667, 0.8333, 0.2267], ["Ga", 0.0, 0.0, 0.2267], ["Ga", 0.1667, 0.3333, 0.2267], ["Ga", 0.3333, 0.6667, 0.2267], ["Ga", 0.3333, 0.1667, 0.2267], ["Ga", 0.5, 0.5, 0.2267], ["Ga", 0.6667, 0.8333, 0.2267], ["Ga", 0.5, 0.0, 0.2267], ["Ga", 0.6667, 0.3333, 0.2267], ["Ga", 0.8333, 0.6667, 0.2267], ["Ga", 0.8333, 0.1667, 0.2267], ["N", 0.1667, 0.6667, 0.2407], ["N", 0.3333, 1.0, 0.2407], ["N", 0.1667, 0.1667, 0.2407], ["N", 0.3333, 0.5, 0.2407], ["N", 0.5, 0.8333, 0.2407], ["N", 0.5, 0.3333, 0.2407], ["N", 0.6667, 0.6667, 0.2407], ["N", 0.8333, 1.0, 0.2407], ["N", 0.6667, 0.1667, 0.2407], ["N", 0.8333, 0.5, 0.2407], ["N", 0.0, 0.8333, 0.2407], ["N", 1.0, 0.3333, 0.2407], ["H", 0.3333, 1.0, 0.2629], ["H", 0.1667, 0.1667, 0.2629], ["H", 0.3333, 0.5, 0.2629], ["H", 0.5, 0.8333, 0.2629], ["H", 0.6667, 0.6667, 0.2629], ["H", 0.6667, 0.1667, 0.2629], ["H", 0.8333, 0.5, 0.2629], ["H", 0.0, 0.8333, 0.2629], ["H", 1.0, 0.3333, 0.2629], ["La", 0.1271, 0.6088, 0.6815], ["La", 0.7509, 0.8257, 0.8047], ["O", 0.8674, 0.1762, 0.9602], ["O", 0.387, 0.8532, 0.8665], ["O", 0.8362, 0.4914, 0.8381], ["O", 0.354, 0.4932, 0.7881], ["La", 0.7711, 0.0225, 0.7451], ["O", 0.8793, 0.0506, 0.8349], ["O", 0.6697, 0.7756, 0.8786], ["O", 0.2191, 0.3872, 0.8449], ["B", 0.5183, 0.8536, 0.9523], ["O", 0.6269, 0.3129, 0.6505], ["O", 0.7199, 0.2037, 0.7342], ["La", 0.5155, 0.1978, 0.7453], ["O", 0.1862, 0.6286, 0.8597], ["La", 0.0493, 0.1485, 0.9309], ["O", 0.0193, 0.996, 0.655], ["O", 0.9315, 0.7973, 0.8925], ["O", 0.9101, 0.7868, 0.8283], ["La", 0.7801, 0.3498, 0.7993], ["La", 0.7679, 0.2725, 0.683], ["O", 0.2135, 0.7495, 0.9041], ["La", 0.2724, 0.9723, 0.685], ["La", 0.1137, 0.3173, 0.7899], ["B", 0.2677, 0.2321, 0.729], ["O", 0.5029, 0.0569, 0.6533], ["O", 0.1859, 0.0951, 0.719], ["B", 0.7258, 0.5461, 0.7472], ["O", 0.9114, 0.9392, 0.7651], ["O", 0.5128, 0.9791, 0.9624], ["O", 0.3011, 0.8048, 0.7059], ["O", 0.4156, 0.4012, 0.8691], ["O", 0.3165, 0.6173, 0.6515], ["La", 0.7738, 0.2707, 0.9313], ["O", 0.0847, 0.7476, 0.7644], ["O", 0.5946, 0.5988, 0.8231], ["O", 0.0187, 0.4361, 0.8099], ["O", 0.0065, 0.5029, 0.9603], ["B", 0.8156, 0.1167, 0.8222], ["O", 0.2944, 0.3433, 0.7119], ["O", 0.557, 0.7822, 0.7529], ["O", 0.9575, 0.4601, 0.904], ["O", 0.3796, 0.7208, 0.9606], ["La", 0.3506, 0.9759, 0.928], ["B", 0.7779, 0.9965, 0.6652], ["O", 0.3719, 0.9871, 0.7657], ["La", 0.9894, 0.3653, 0.8645], ["O", 0.7593, 0.1812, 0.839], ["B", 0.9843, 0.6801, 0.7437], ["La", 0.1412, 0.9976, 0.7752], ["O", 0.946, 0.9506, 0.9582], ["O", 0.8768, 0.1544, 0.8975], ["O", 0.8572, 0.5672, 0.7551], ["La", 0.2006, 0.5378, 0.9339], ["La", 0.4001, 0.6503, 0.8326], ["O", 0.2066, 0.1052, 0.8978], ["La", 0.4329, 0.9838, 0.8185], ["B", 0.335, 0.501, 0.6519], ["O", 0.5835, 0.8805, 0.8246], ["La", 0.9829, 0.6744, 0.9275], ["O", 0.1862, 0.1649, 0.8103], ["B", 0.5004, 0.1917, 0.6613], ["B", 0.6771, 0.5128, 0.9506], ["O", 0.5355, 0.2226, 0.8029], ["La", 0.4377, 0.3136, 0.919], ["La", 0.7421, 0.6146, 0.8642], ["O", 0.3652, 0.1745, 0.6518], ["O", 0.5409, 0.8644, 0.9213], ["La", 0.8448, 0.7758, 0.6862], ["O", 0.704, 0.8682, 0.6529], ["O", 0.7034, 0.6187, 0.7261], ["O", 0.0261, 0.244, 0.7407], ["O", 0.157, 0.7995, 0.652], ["O", 0.16, 0.8267, 0.9589], ["O", 0.6322, 0.8423, 0.9658], ["La", 0.7276, 0.7808, 0.9295], ["O", 0.6706, 0.3823, 0.9603], ["O", 0.5458, 0.5136, 0.9582], ["La", 0.4612, 0.5386, 0.7433], ["O", 0.8192, 0.1374, 0.7923], ["O", 0.3226, 0.2504, 0.7567], ["O", 0.2028, 0.9272, 0.8264], ["O", 0.9455, 0.4498, 0.6513], ["La", 0.3226, 0.7588, 0.7534], ["La", 0.655, 0.9706, 0.8763], ["O", 0.2209, 0.3872, 0.8968], ["O", 0.3361, 0.1576, 0.9574], ["O", 0.2095, 0.3711, 0.6499], ["O", 0.8265, 0.1262, 0.6515], ["O", 0.6152, 0.4462, 0.7629], ["O", 0.8005, 0.6408, 0.9622], ["O", 0.462, 0.5131, 0.6507], ["O", 0.6912, 0.5277, 0.9182], ["O", 0.9976, 0.7099, 0.7147], ["O", 0.1871, 0.3495, 0.9589], ["B", 0.2618, 0.7463, 0.8768], ["O", 0.0103, 0.3678, 0.7012], ["La", 0.0704, 0.9939, 0.8572], ["La", 0.0636, 0.6802, 0.8192], ["La", 0.0812, 0.192, 0.6837], ["O", 0.298, 0.744, 0.8037], ["O", 0.5069, 0.193, 0.6936], ["O", 0.8176, 0.0075, 0.6941], ["La", 0.4285, 0.3528, 0.8152], ["B", 0.067, 0.3733, 0.7285], ["B", 0.284, 0.3874, 0.8708], ["O", 0.1644, 0.4991, 0.7402], ["O", 0.8163, 0.6493, 0.6511], ["O", 0.5433, 0.1815, 0.9084]]}, "definitions": "The barrier for holes is the channel's valence edge less the insulator's, and that for electrons is the insulator's conduction edge less the channel's. By our own rule, the glass's valence edge passes over one filled level for every 20 anions, which in oxides usually puts it 0.2 to 0.7 eV under the highest, and with nitrogen can put it further. Its conduction edge passes over up to as many empty levels that are spread over fewer than ten atoms.", "run_times": ["r²SCAN and HSE06 on the channel's crystal (4 atoms): 11 s on 16 vCPUs (Intel Xeon).", "melt, quench and vibrations of the glass with PET-MAD, 6 runs (100 atoms): 1,218 to 2,133 s each on 4 vCPUs (AMD EPYC, Intel Xeon).", "r²SCAN relaxation of the glass in the DFT code, 6 runs (100 atoms): 133 to 934 s each on 16 vCPUs (AMD EPYC, Intel Xeon).", "levels of the glass in the DFT code, once with HSE06 and twice with dielectric-dependent PBE0, 6 runs (100 atoms): 219 to 405 s each on 16 vCPUs (AMD EPYC, Intel Xeon).", "melt and quench of the insulator on the channel with PET-MAD, 10 runs (277 atoms): 961 to 1,580 s each on 16 vCPUs (AMD EPYC, Intel Xeon).", "r²SCAN relaxation of the stack in the DFT code, 10 runs (367 atoms): 563 to 1,688 s each on 16 vCPUs (Intel Xeon)."]}